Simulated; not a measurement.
{"formula": "SrPuIrO6", "space_group": "P-31c", "property": "band gap", "method": {"name": "HSE06, without phonons or spin–orbit coupling", "program": "dft", "known_error": "We have no test on such magnets, and in our tests on four magnetic dioxides of actinides HSE06 missed the measured gap by 0.3 eV on average."}, "notes": ["Whether the gap is direct is judged in the zone of the magnetic cell, which is twice as large as the crystal's primitive cell and folds its bands.", "HSE06 with spin–orbit coupling isn't set up here for magnets.", "Spin–orbit coupling, which is left out, splits a partly filled f shell, and may change this gap markedly.", "The remaining notes are on the crystal's structure and ground state.", "A partly filled 5f shell has several states in r²SCAN, and a calculation can end in one that is up to 0.1 eV per atom above the lowest, with another gap and another ranking of the magnetic orders.", "r²SCAN puts the filled 5f levels of plutonium too high and the empty ones too low, so the real gap may be much wider than r²SCAN's, as it was by 1.5 to 2 eV in our tests of three dioxides.", "The ground state's band edges weren't searched for again with spin–orbit coupling, so its gap with that may be too wide. The ground state's two gaps alone don't show whether spin–orbit coupling has inverted the bands.", "The magnetic orders were compared without spin–orbit coupling, which is strong on Ir, and can change which is lowest.", "r²SCAN can choose the wrong magnetic order, or give one to a crystal that really has none."], "caution": "Some of these results are doubtful; see the notes after them.", "structure": {"cell": {"a": 5.418, "c": 10.729}, "sites": [["Sr", "2b", 0, 0, 0], ["Pu", "2c", "1/3", "2/3", 0.25], ["Ir", "2d", "2/3", "1/3", 0.25], ["O", "12i", 0.0244, 0.3772, 0.6466]], "relaxed_in": "r²SCAN", "starting_structure": "a calculated one from the Alexandria database"}, "values": {"band_gap_eV": 1.27, "gap_type": "indirect", "least_direct_gap_eV": 1.47, "band_gap_with_spin_orbit_eV": null}, "ground_state": {"method": "r²SCAN", "program": "dft", "energy_above_hull_meV_per_atom": 99, "band_gap_eV": 0.22, "band_gap_with_spin_orbit_eV": 0.1, "magnetic_order": "antiferromagnetic"}, "notes_on_the_results": {"notes": ["HSE06 can hold up moments and open a false gap in a compound of a 4d or 5d metal that is really a metal, as many ruthenates and molybdates are.", "The remaining notes are on the crystal's structure and ground state.", "The ground state's moments on plutonium are the spins alone, without the orbital moments that spin–orbit coupling brings. The real moments on plutonium, and their order, may be quite different, or they may vanish.", "In its magnetic order, a distortion strains the crystal by up to 0.6% and shifts atoms by up to 0.04 Å, which is averaged out in the structure that is given."]}, "run_times": {"this_property": ["HSE06 single point with band energies, 2 runs (36 atoms, 16 k-points, bands at 4 k-points, spin-polarised): 1.8 to 2.5 h each on 32 vCPUs (Intel Xeon).", "PBEsol+U single point, 2 runs (36 atoms, 6 k-points, spin-polarised): 34 s to 1.7 min each on 4 vCPUs (Intel Xeon).", "PBEsol+U search for the lowest filling of the orbitals (36 atoms, 6 k-points, spin-polarised, light settings): 11 min on 4 vCPUs (Intel Xeon).", "Together these used 140 vCPU-hours."]}}